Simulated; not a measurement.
{"formula": "CeAl2", "space_group": "Fd-3m", "property": "relaxed structure and ground state", "method": {"name": "r²SCAN+rVV10", "program": "dft", "in_general": "The crystal is relaxed with density functional theory in a plane-wave PAW code, using r²SCAN+rVV10, with spin. That is r²SCAN, a meta-GGA functional, with the nonlocal rVV10 term for dispersion forces. DFT starts from a learned potential's guess (PET-MAD or PET-OMat) where that lies near the starting structure, and from the starting structure too where the guess goes far. A few collinear magnetic orders are tried wherever a moment survives, and the relaxation keeps the starting symmetry unless such an order lowers it. All this is at 0 K, for perfectly ordered crystals, without zero-point energy, spin–orbit coupling or a Hubbard U."}, "notes": ["r²SCAN leaves the 4f electron of trivalent Ce at the Fermi level, which can make an insulator a metal. A partly filled 4f shell has several states in r²SCAN, and a calculation can end in one that is up to 0.1 eV per atom above the lowest."], "caution": "Some of these results are doubtful; see the notes after them.", "values": {"volume_Å3_per_atom": 21.02, "density_g_per_cm3": 5.11, "formation_energy_eV_per_atom": -0.5, "cohesive_energy_eV_per_atom": 4.44, "band_gap_eV": 0.0, "magnetic_order": "ferromagnetic", "net_spin_moment_μB_per_formula_unit": 1.06, "largest_atomic_spin_moment_μB": 0.92}, "structure": {"origin_choice": 2, "cell": {"a": 7.96}, "sites": [["Ce", "8a", 0.125, 0.125, 0.125], ["Al", "16d", 0.5, 0.5, 0.5]], "relaxed_in": "r²SCAN+rVV10", "starting_structure": "a measured one from the Crystallography Open Database", "before_relaxation": {"space_group": "Fd-3m", "origin_choice": 2, "cell": {"a": 8.05}, "sites": [["Ce", "8a", 0.125, 0.125, 0.125], ["Al", "16d", 0.5, 0.5, 0.5]]}}, "measured": ["Measured at an unlisted temperature: a = 8.050 Å (Lees and Coles, Journal of Magnetism and Magnetic Materials 116, 386, 1992; COD 1540243). The relaxed volume is 3.3% smaller."], "notes_on_the_results": {"notes": ["Relaxed CeAl₂: space group Fd-3m, 6 atoms in the primitive cell, 21.02 Å³ per atom, 5.11 g/cm³", "Neighbours: Ce has 12 Al at 3.30 Å and 4 Ce at 3.45 Å. Al has 6 Al at 2.81 Å and 6 Ce at 3.30 Å [icosahedron].", "Formation energy: −0.500 eV per atom, from fcc Ce (space group Fm-3m) and fcc Al (space group Fm-3m).", "Magnetism: undecided, since an order that lay near or below parallel spins in rougher runs has no final run on this structure. The results here are for the lowest that has one, which is ferromagnetic, with a net moment of 1.06 μB per formula unit (μ₀M = 0.197 T). The moments within atomic spheres, whose radii are about 0.4 of each atom's shortest bond and so grow with it, are Ce 0.92 μB.", "This is the lowest state found from eight collinear starts. On the structure to which parallel spins first relaxed, rougher runs with fewer k-points give the states these energies in meV per Ce, by the share of Ce–Ce pairs that are opposed: 1/4 at 3.43 Å, half at 5.61 Å and 7/12 at 6.57 Å, −34; half at 3.43 Å, half at 5.61 Å and half at 6.57 Å, −21; 1/4 at 3.43 Å, half at 5.61 Å and 3/4 at 6.57 Å, −3.8; parallel, 0. With each relaxed and with the full k-points, the best other state lies 7.1 meV per Ce higher. The list leaves out further states, from +0.9 up.", "Parallel spins gain 49 meV per Ce by a distortion that changes the crystal's symmetry, to which an opposed order led. Much of that gain may come from another filling of the f orbitals, and not from the atoms' moves.", "That distortion strains the crystal by up to 0.6%, which is averaged out in the structure above.", "Another order, which lay 21 meV per Ce below parallel spins in the rougher runs, has no final run on this state's structure. So their lead may be smaller, and none is counted.", "The list is from before parallel spins gained 49 meV per Ce, so its differences hold much of that gain, and aren't couplings of the spins.", "Band gap (r²SCAN+rVV10): none, so it is a metal. The density of states at the Fermi level, averaged over about 0.1 eV, is 1.02 per eV per atom. Its spin polarisation is 42%, in favour of the majority spin."], "on_the_method": {"caveats": ["Another order, which lay 21 meV per Ce below parallel spins in the rougher runs, has no final run on this state's structure. So their lead may be smaller, and none is counted."]}}, "run_times": {"this_calculation": ["r²SCAN+rVV10 single point, 7 runs (6 atoms): from 13 s (7×7×7 k-mesh, light settings) to 51 s (7×7×7 k-mesh, spin-polarised, light settings) on 4 vCPUs (Intel Xeon), summing to 3.7 min.", "r²SCAN+rVV10 single point, 11 runs (spin-polarised): from 23 s (12 atoms, 350 k-points) to 5.8 min (24 atoms, 200 k-points) on 16 vCPUs, summing to 24 min.", "r²SCAN+rVV10 relaxation, 5 runs (spin-polarised): from 12 s (6 atoms, 7×7×7 k-mesh, 5 steps) to 9.7 min (24 atoms, 200 k-points, 4 steps) on 16 vCPUs, summing to 22 min.", "r²SCAN+rVV10 relaxation (24 atoms, 90 k-points, spin-polarised, 5 steps): 3.3 min on 32 vCPUs (AMD EPYC).", "r²SCAN+rVV10 single point with band energies (6 atoms, 9×9×9 k-mesh, bands at 254 k-points, spin-polarised): 26 s on 16 vCPUs (AMD EPYC).", "Together these used 14 vCPU-hours."]}}